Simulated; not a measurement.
{"formula": "Ba2Zn6Ge3", "space_group": "P-62m", "property": "electric field gradients and quadrupole couplings", "method": {"name": "r²SCAN", "program": "dft", "known_error": "In our tests on 74 crystals, 83 quadrupole couplings of various elements lay typically 10% from the measured ones, and within 25% four times in five, though small ones can be far off."}, "notes": ["The gradients are for atoms at rest. Vzz is the tensor's principal value of largest size. A coupling is the size of eQVzz/h, for the isotope's tabulated quadrupole moment Q (Stone, IAEA, INDC(NDS)-0833, 2021). A site's number counts its element's sites in the structure's order."], "caution": "Some of these results are doubtful; see the notes after them.", "values": {"sites": {"Ba": {"Vzz_1e21_V_per_m2": 0.06, "asymmetry": 0.0, "isotope": "137Ba", "quadrupole_coupling_size_MHz": 0.339, "highest_NQR_line_MHz": 0.169}, "Zn1": {"Vzz_1e21_V_per_m2": -3.8, "asymmetry": 0.85, "Vzz_axis": "at right angles to c", "isotope": "67Zn", "quadrupole_coupling_size_MHz": 11.2, "highest_NQR_line_MHz": 3.04}, "Zn2": {"Vzz_1e21_V_per_m2": -5.55, "asymmetry": 0.02, "Vzz_axis": "at right angles to c", "isotope": "67Zn", "quadrupole_coupling_size_MHz": 16.4, "highest_NQR_line_MHz": 4.91}, "Ge": {"Vzz_1e21_V_per_m2": -5.08, "asymmetry": 0.45, "isotope": "73Ge", "quadrupole_coupling_size_MHz": 24.1, "highest_NQR_line_MHz": 3.95}}}, "structure": {"cell": {"a": 7.936, "c": 4.328}, "sites": [["Ba", "2c", "1/3", "2/3", 0], ["Zn", "3f", 0.1821, 0, 0], ["Zn", "3g", 0.7138, 0, 0.5], ["Ge", "3g", 0.3528, 0, 0.5]], "relaxed_in": "r²SCAN", "starting_structure": "a calculated one from the Open Quantum Materials Database"}, "ground_state": {"method": "r²SCAN", "program": "dft", "energy_above_hull_meV_per_atom": 39, "magnetic_order": "none"}, "notes_on_the_results": {"notes": ["At Ba and Ge, a coarser mesh of k-points may change the gradient by up to a quarter, or by 0.04 × 10²¹ V/m² where it is small.", "Where the asymmetry is near 1, Vzz's sign and axis say little."]}, "run_times": {"this_property": ["r²SCAN single point with electric field gradients (11 atoms, 960 k-points): 15 s on 16 vCPUs (AMD EPYC).", "r²SCAN single point with electric field gradients (11 atoms, 588 k-points): 51 s on 4 vCPUs (AMD EPYC).", "Together these used 7.4 vCPU-minutes."]}}